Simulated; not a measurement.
{"formula": "Na4Lu(CO3)3F", "space_group": "Cc", "property": "relaxed structure and formation energy", "method": {"name": "r²SCAN", "program": "dft", "known_error": "On oxides and halides in our tests, it missed measured formation enthalpies by 0.07 eV per atom and volumes by 1% on average. Its competing phases and elements may have used any of our builds. Put on one zero, their energies agreed within 0.13 meV per atom in nine of ten, but about one magnetic run in fifty ended in another state."}, "notes": ["A learned potential took the relaxation's first steps, and DFT finished it. No distortion of lower symmetry was looked for, except any that an order of spins or orbitals brings, so the crystal may be unstable against one.", "The hull is built from a list of measured and predicted phases of these elements, in the same method. Most of those were relaxed by a learned potential and then loosely by DFT, which in a few left the potential's cell as it was.", "A label such as Na1 counts that element's sites, in the structure's order.", "Our list of phases has no other structure of this formula, so none was compared.", "The gap in r²SCAN is typically 20 to 30% too narrow, by our tests."], "structure": {"cell": {"a": 7.961, "b": 15.865, "c": 13.767, "beta": 101.15}, "sites": [["Na", "4a", 0, 0.0002, 0], ["Na", "4a", 0.118, 0.3912, 0.8352], ["Na", "4a", 0.1237, 0.4016, 0.581], ["Na", "4a", 0.1285, 0.3788, 0.3386], ["Na", "4a", 0.13, 0.3869, 0.0824], ["Na", "4a", 0.2334, 0.1776, 0.3948], ["Na", "4a", 0.2483, 0.1624, 0.1563], ["Na", "4a", 0.2602, 0.1806, 0.9166], ["Lu", "4a", 0.2498, 0.2069, 0.6444], ["Lu", "4a", 0.4913, 0.4796, 0.2543], ["C", "4a", 0.3512, 0.0129, 0.6764], ["C", "4a", 0.36, 0.0036, 0.9211], ["C", "4a", 0.4242, 0.32, 0.765], ["C", "4a", 0.4404, 0.2994, 0.5303], ["C", "4a", 0.4385, 0.307, 0.0216], ["C", "4a", 0.4449, 0.3047, 0.2639], ["O", "4a", 0.0023, 0.2561, 0.0979], ["O", "4a", 0.0359, 0.1215, 0.2709], ["O", "4a", 0.036, 0.1482, 0.9989], ["O", "4a", 0.0687, 0.1427, 0.5217], ["O", "4a", 0.097, 0.1628, 0.7583], ["O", "4a", 0.1875, 0.0001, 0.1609], ["O", "4a", 0.1957, 0.0127, 0.8882], ["O", "4a", 0.2691, 0.3331, 0.7171], ["O", "4a", 0.2749, 0.2974, 0.5013], ["O", "4a", 0.2918, 0.3227, 0.9717], ["O", "4a", 0.3205, 0.3568, 0.2386], ["O", "4a", 0.4073, 0.0899, 0.6803], ["O", "4a", 0.424, 0.0698, 0.44], ["O", "4a", 0.4291, 0.2314, 0.2943], ["O", "4a", 0.4529, 0.07, 0.9347], ["O", "4a", 0.4538, 0.0488, 0.1866], ["O", "4a", 0.4611, 0.2463, 0.8005], ["O", "4a", 0.4701, 0.2403, 0.0772], ["F", "4a", 0.3146, 0.4997, 0.3507], ["F", "4a", 0.3254, 0.4973, 0.1133]], "relaxed_in": "r²SCAN", "before_relaxation": {"source": "a calculated one from the Materials Project", "space_group": "Cc", "cell": {"a": 7.923, "b": 15.805, "c": 13.662, "beta": 101.15}, "sites": [["Na", "4a", 0, 0.0002, 0], ["Na", "4a", 0.1177, 0.3918, 0.8347], ["Na", "4a", 0.1248, 0.4011, 0.5811], ["Na", "4a", 0.1296, 0.378, 0.3389], ["Na", "4a", 0.1305, 0.3881, 0.083], ["Na", "4a", 0.2349, 0.177, 0.3954], ["Na", "4a", 0.2488, 0.1632, 0.1569], ["Na", "4a", 0.2611, 0.182, 0.9165], ["Lu", "4a", 0.2507, 0.2066, 0.6447], ["Lu", "4a", 0.4916, 0.4799, 0.2543], ["C", "4a", 0.3511, 0.0128, 0.6764], ["C", "4a", 0.3601, 0.0041, 0.921], ["C", "4a", 0.4251, 0.3197, 0.7654], ["C", "4a", 0.4405, 0.2992, 0.53], ["C", "4a", 0.4401, 0.3077, 0.0221], ["C", "4a", 0.4465, 0.3052, 0.2641], ["O", "4a", 0.0018, 0.2571, 0.0981], ["O", "4a", 0.0364, 0.121, 0.2707], ["O", "4a", 0.0377, 0.1481, 0.9987], ["O", "4a", 0.0725, 0.1422, 0.5225], ["O", "4a", 0.0994, 0.1621, 0.7577], ["O", "4a", 0.1863, 0.0005, 0.1614], ["O", "4a", 0.1945, 0.0125, 0.8874], ["O", "4a", 0.2683, 0.3319, 0.7168], ["O", "4a", 0.2737, 0.2976, 0.5007], ["O", "4a", 0.2925, 0.3243, 0.9716], ["O", "4a", 0.3212, 0.3575, 0.2381], ["O", "4a", 0.4073, 0.0904, 0.6803], ["O", "4a", 0.426, 0.0696, 0.4403], ["O", "4a", 0.4309, 0.2316, 0.296], ["O", "4a", 0.4527, 0.0713, 0.9345], ["O", "4a", 0.4547, 0.0493, 0.1862], ["O", "4a", 0.4634, 0.2457, 0.8018], ["O", "4a", 0.4711, 0.2404, 0.0781], ["F", "4a", 0.3157, 0.4998, 0.3496], ["F", "4a", 0.3267, 0.4981, 0.1145]]}}, "values": {"formation_energy_eV_per_atom": -2.227, "energy_above_hull_meV_per_atom": 0, "cohesive_energy_eV_per_atom": 5.44, "band_gap_eV": 5.34, "gap_is_direct": false, "least_direct_gap_eV": 5.36, "density_g_per_cm3": 3.63, "volume_Å3_per_atom": 11.85, "magnetic_order": "none", "dimensions_of_bonding": 3, "is_polar": true, "nearest_neighbours_Å": {"C–O": 1.25, "Lu–F": 2.14, "Lu–O": 2.21, "Na–F": 2.25, "Na–O": 2.25}, "neighbours": {"Na1": "2 F at 2.28 and 2.29 Å and 4 O at 2.34 to 2.42 Å [NaF₂O₄ octahedron, angles 74 to 104°]", "Na2 and Na5": "1 F at 2.31 to 2.33 Å and 5 O at 2.34 to 2.46 Å [NaFO₅ octahedron, angles 73 to 108°]", "Na3": "5 O at 2.25 to 2.56 Å and 1 F at 2.25 Å [NaO₅F octahedron, uneven bonds, angles 71 to 109°]", "Na4": "5 O at 2.25 to 2.65 Å and 1 F at 2.41 Å [NaO₅F octahedron, uneven bonds, angles 72 to 102°]", "Na6": "6 O at 2.27 to 2.60 Å [1 more O at 3.03 Å]", "Na7": "7 O at 2.41 to 2.62 Å", "Na8": "7 O (4 at 2.31 to 2.38 and 3 at 2.67 to 2.73 Å) [1 more O at 3.17 Å]", "Lu1": "8 O at 2.23 to 2.54 Å [1 more O at 3.34 Å]", "Lu2": "2 F at 2.14 and 2.15 Å and 5 O at 2.21 to 2.41 Å", "C1, C2, C3, C4, C5 and C6": "3 O at 1.25 to 1.33 Å", "O1, O4, O6, O8, O11 and O12": "1 C at 1.28 to 1.31 Å, 1 Lu at 2.23 to 2.36 Å and 2 Na at 2.27 to 2.62 Å", "O2 and O7": "1 C at 1.28 to 1.31 Å, 2 Na (1 at 2.27 to 2.40 and 1 at 2.61 to 2.73 Å) and 1 Lu at 2.21 to 2.28 Å", "O3, O10, O13, O14, O15 and O16": "1 C at 1.25 to 1.28 Å and 3 Na at 2.25 to 2.49 Å", "O5": "1 C at 1.33 Å, 2 Lu at 2.27 and 2.41 Å and 1 Na at 2.33 Å", "O9, O17 and O18": "1 C at 1.28 to 1.30 Å, 3 Na at 2.38 to 2.68 Å and 1 Lu at 2.39 to 2.54 Å", "F1 and F2": "1 Lu at 2.14 to 2.15 Å and 3 Na at 2.25 to 2.41 Å"}, "shortest_distances_of_other_pairs_Å": {"Lu–C": 2.65, "Na–C": 2.71, "Na–Lu": 3.31, "Na–Na": 3.32}, "lowest_mixture_of_other_formulas": [{"formula": "Na3Lu(CO3)3", "space_group": "Ama2", "share_of_atoms": 0.889, "formation_energy_eV_per_atom": -2.133, "structure_is_by_analogy": true}, {"formula": "NaF", "space_group": "Fm-3m", "share_of_atoms": 0.111, "formation_energy_eV_per_atom": -2.951, "structure_is_from": "the Materials Project"}], "energy_above_that_mixture_meV_per_atom": -3}, "notes_on_the_results": {"notes": ["Through its 4 to 7 O and 0 to 2 F, each Na shares a face with 0 to 1 Lu, edges with 2 to 5 Na, 0 to 2 Lu and 0 to 2 C, and corners with 1 to 5 Na, 0 to 2 Lu and 3 to 5 C. Through its 8 O, Lu1 shares a face with 1 Na, edges with 4 Na and 3 C, and corners with 7 Na, 1 Lu and 2 C. Through its 5 O and 2 F, Lu2 shares edges with 6 Na and 1 C, and corners with 3 Na, 1 Lu and 3 C. Through its 3 O, each C shares edges with 0 to 1 Na and 0 to 1 Lu, and corners with 5 to 6 Na and 0 to 2 Lu.", "The formation energy is relative to bcc Na, hcp Lu (ferromagnetic in r²SCAN, unlike the real metal; the moments lower that metal by about 25 meV per Lu atom), graphite, O₂ molecules and F₂ molecules.", "The relaxed crystal is itself among the listed phases, one from the Materials Project, and the Materials Project or the COD lists a sample in its space group.", "No moments survive from a start with parallel spins.", "The band gap is indirect, from the zone-boundary point k = (0, 1, 0) to Γ. The least direct gap lies at Γ. Here k is in the reciprocal axes of the conventional cell."]}, "run_times": {"relaxation_and_ground_state": ["The learned potential PET-MAD, first guess at the structure, which DFT may not use (72 atoms): 28 s on 4 vCPUs (AMD EPYC).", "r²SCAN single point, 2 runs (72 atoms): 29 s (12 k-points, spin-polarised) and 44 s (48 k-points) on 16 vCPUs (AMD EPYC).", "r²SCAN relaxation (72 atoms, 12 k-points, 6 steps): 36 s on 16 vCPUs (AMD EPYC).", "r²SCAN single point with band energies, 2 runs (72 atoms, 12 k-points): 34 s (bands at 20 k-points) and 68 s (bands at 60 k-points) on 16 vCPUs (AMD EPYC).", "Together these used 58 vCPU-minutes."]}}